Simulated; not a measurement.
{"formula": "TaNb6Ir", "space_group": "Pm-3", "property": "orbital make-up of the electronic states", "method": {"name": "r²SCAN, with Löwdin's projections of the states", "program": "our DFT code", "known_error": "In our tests on 61 crystals, our DFT code and VASP agreed within 0.05 eV on a centre and 1 point on a share nine times in ten, but another choice of orbitals often changes a share by 10 to 60% of itself, and typically moves a centre by 0.1 eV, or by 0.3 for an early metal's d and 0.7 for a metal's p."}, "notes": ["Our DFT code projects the states on free atoms' orbitals, made orthogonal by Löwdin's method, and our own script averages over energy, so counts and shares are approximate.", "A shell's centre is the mean energy of the middle 80% of its filled states, over all its element's atoms, and its marks are the means around their 10% and 90% points. Its count includes its share of the bonds, so a formally empty shell has one too.", "Energies are from the Fermi level, and states are counted down to −12 eV, or −17 for Ta 5d and Nb 4d. A shell may have gaps between its marks, so its centre is a mean and needn't be a level. Weight in a distant band can pull a mark far out, and the centre too.", "Densities of states are of both spins, and are converged to about 5%, except beside narrow peaks and in dips. Those at the Fermi level are averaged over about 0.1 eV, so beside a steep edge they take in its tail.", "The rest of the states lies in shells that aren't named, such as most elements' outer s, or in no orbital, as between the atoms. Most metals' empty p shells aren't projected on, so their neighbours' counts and shares take in part of that weight.", "These states are calculated without spin–orbit coupling, which would split Ir 5d and Ta 5d."], "structure": {"cell": {"a": 5.212}, "sites": [["Ta", "1a", 0, 0, 0], ["Nb", "6f", 0.2536, 0, 0.5], ["Ir", "1b", 0.5, 0.5, 0.5]], "relaxed_in": "r²SCAN", "starting_structure": "a calculated one from the Alexandria database"}, "values": {"filled_shells": {"Ta 5d": {"electrons_per_atom": 3.9, "centre_eV": -1.84, "lower_mark_eV": -3.6, "upper_mark_eV": -0.3}, "Nb 4d": {"electrons_per_atom": 4.2, "centre_eV": -2.05, "lower_mark_eV": -4.1, "upper_mark_eV": -0.5}, "Ir 5d": {"electrons_per_atom": 7.7, "centre_eV": -3.26, "lower_mark_eV": -4.2, "upper_mark_eV": -1.6}}, "states_at_the_fermi_level_per_eV_per_atom": 1.0, "mean_states_per_eV_per_atom_in_ranges_from_the_fermi_level": {"−1.5 to 0 eV": 1.07, "−0.3 to 0 eV": 0.83, "0 to 0.3 eV": 0.97, "0 to 1.5 eV": 0.76}, "shares_at_the_fermi_level_percent": {"Nb 4d": 68, "Ta 5d": 17, "Ir 5d": 4, "the rest": 11}, "states_at_the_fermi_level_per_eV_per_atom_of_its_element": {"Ta 5d": 1.35, "Nb 4d": 0.9, "Ir 5d": 0.31}}, "ground_state": {"method": "r²SCAN", "program": "our DFT code", "energy_above_hull_meV_per_atom": 31, "magnetic_order": "none"}, "notes_on_the_results": {"notes": ["Within 1.5 eV of the Fermi level the density of states, per eV and atom and averaged over about 0.1 eV, is highest (1.38) at the lower end of that range. Within 1.5 eV of the Fermi level it is lowest (0.53) at +0.70 eV."]}, "run_times": {"this_property": ["Our DFT code, r²SCAN single point with density of states (8 atoms, 7×7×7 k-mesh, 13×13×13 k-mesh for the density of states): 44 s on 4 vCPUs (Intel Xeon)."]}}